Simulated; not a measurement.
{"material": "Fm-3m Ac(100) on Fm-3m Ir₂P(100)", "family": "joints between two conductors", "design": {"substrate": "Ir2P", "film": "Ac", "fit": 1}, "method": "One abrupt interface between two stoichiometric slabs in vacuum, at 0 K, with the film strained to the substrate. Indices are on the axes of each space group's standard setting. Each crystal was relaxed beforehand in r²SCAN+rVV10 in VASP. The learned potential PET-MAD ranked its faces and endings, and with D3 chose the arrangement, and but for magnetic metals and some other magnets set the film's thinning and inner displacements and each slab's far face, which DFT holds as they are. r²SCAN+rVV10 in our DFT code (PAW, 480 eV, dipole correction) relaxed up to 6 Å on each side of the interface, and the same atoms of each slab alone, for up to three pairs of endings. The values are those of the pair with the highest work of separation less the cost of its two cuts, which is the potential's less what the bare slabs gain in DFT.", "check_against_measurements": {"summary": "The works were compared with published values for 30 pairs. The 6 pairs of solid elements, whose values rest on estimated surface energies, were 0.27 J/m² off (root mean square), but the 24 of a metal on a carbide, nitride or boride, mostly measured as liquid drops and then raised by 28% (the median by which the solid metals' calculated surface energies exceed their liquids' measured surface tensions), were 1.3 J/m² too high on average, and their differences hardly beat predicting none (1.15 against 1.26 J/m²). The work functions of 41 faces, nearly all of elements, were 0.31 eV off, and 0.11 eV too low on average. Works between other compounds, and the distance, are unchecked. About a fifth of the library was added after this comparison: most of its magnets, ordered alloys and semimetals, every crystal of over 24 atoms, and those with Pr, Nd or a noble gas.", "properties": {"work of separation": {"bar": "missed, with an error in a change of 1.18 J/m², against a bar of 0.45 and 1.44 for predicting no change", "least_change_taken_as_resolved": "1.45 J/m²"}, "contact potential": {"bar": "missed, with an error in a change of 0.41 eV, against a bar of 0.30 and 0.82 for predicting no change", "least_change_taken_as_resolved": "0.45 eV"}}}, "warnings": ["Nothing tests how far the two crystals would react in time, or whether this interface could be grown. Other faces, endings or oxygen contents can give very different values."], "substrate": {"formula": "Ir2P", "space_group": "Fm-3m", "lattice_lengths_A": [5.531, 5.531, 5.531], "face": "(100)", "cells_in_the_ending": 1, "outer_planes_before_relaxing": "Ir₂, P at 1.4 Å, Ir₂ at 2.8 Å", "on_the_relaxed_bare_face": "each element's outermost atom lies at a depth of 0.0 Å for Ir and 1.3 Å for P", "bare_work_function_eV": 5.14}, "film": {"formula": "Ac", "space_group": "Fm-3m", "lattice_lengths_A": [5.657, 5.657, 5.657], "face": "(100)", "cells_in_the_ending": 1, "outer_planes_before_relaxing": "Ac, Ac at 2.8 Å", "note": "The lattice lengths are the unstrained crystal's, and the bare levels the strained film's.", "bare_work_function_eV": 2.74}, "fit": "1 cell of Ac(100) on 1 of Ir₂P(100), with [01-1] along [011], in 15.3 Å² and 20 atoms; the film is strained by −2.2% and −2.2% in the plane and +5.0% along its normal", "values": {"work_of_separation_J_per_m2": 4.18, "shortest_distance_across_A": 2.91, "contact_potential_eV": -2.41}, "standard_errors": {}, "definitions": {"work_of_separation_J_per_m2": "The energy to part the interface into two relaxed slabs, with the film still strained.", "shortest_distance_across_A": "The shortest distance between an atom of the substrate and one of the film.", "contact_potential_eV": "The film's work function less the substrate's, on the bare faces that join."}, "search": ["the learned potential PET-MAD, with D3's dispersion, relaxed 32 placings of 2 pairs of endings, and has a work of separation of 4.27 J/m² for this one", "Ir₂P ends, before relaxing and in one cell of its face, in Ir₂, P at 1.4 Å, Ir₂ at 2.8 Å"], "other_endings": ["in the same DFT with Ir₂P ending in P, Ir₂ at 1.4 Å, P at 2.8 Å, which ranks 0.43 J/m² behind: contact potential −2.09 eV and work of separation 3.74 J/m², with a bare work function of 4.83 eV for Ir₂P and Ac–P nearest across (its joined cell's furthest atom, of Ac, moved 0.23 Å)"], "bonding": "shortest distance across 2.91 Å (Ac–Ir, the film's atom first); contacts within 1.17 times their covalent radii and 0.7 Å of both atoms' shortest: Ac–Ir 26.2 per nm² at 2.91–2.98 Å", "structure": {"cell_A": [[3.911, 0.0, 0.0], [0.0, 3.911, 0.0], [0.0, 0.0, 40.32]], "symbols": "P Ir Ir P Ir Ir P Ir Ir P Ir Ir P Ir Ir Ac Ac Ac Ac Ac", "substrate_atoms": 15, "positions_from_the_learned_potential_A": [[1.96, 1.95, 7.28], [0.0, 1.95, 8.53], [1.96, 3.91, 8.53], [0.0, 3.91, 9.91], [1.96, 3.91, 11.29], [0.0, 1.96, 11.29], [1.96, 1.96, 12.66], [-0.0, 1.96, 14.04], [1.96, 3.91, 14.04], [3.91, 0.0, 15.44], [1.95, 0.0, 16.79], [3.9, 1.95, 16.79], [1.93, 1.96, 18.26], [3.87, 2.01, 19.56], [1.86, 0.02, 19.56], [3.64, 0.21, 33.04], [1.69, 2.16, 30.4], [3.65, 0.2, 27.68], [1.7, 2.18, 24.94], [3.69, 0.15, 21.77]], "relaxed_positions_A": [[1.96, 1.95, 7.28], [0.0, 1.95, 8.53], [1.96, 3.91, 8.53], [0.0, 3.91, 9.91], [1.96, 3.91, 11.29], [0.0, 1.96, 11.29], [1.96, 1.96, 12.66], [0.0, 1.96, 14.04], [1.96, 3.91, 14.04], [3.91, 0.0, 15.43], [1.94, 0.01, 16.79], [3.89, 1.96, 16.8], [1.92, 1.98, 18.2], [3.85, 2.03, 19.56], [1.85, 0.04, 19.55], [3.69, 0.17, 32.96], [1.74, 2.12, 30.33], [3.7, 0.16, 27.6], [1.75, 2.11, 24.88], [3.76, 0.11, 21.75]], "largest_force_eV_per_A": 0.024}, "run_times": ["structure search with the learned potential PET-MAD and D3 (20 atoms): 96 s on 16 vCPUs (AMD EPYC).", "r²SCAN+rVV10 relaxation of a slab in our DFT code, 3 runs (5 to 20 atoms): 34 to 147 s each on 16 vCPUs (Intel Xeon).", "r²SCAN+rVV10 single point of a slab in our DFT code, 3 runs (5 to 20 atoms): 21 to 141 s each on 16 vCPUs (Intel Xeon).", "r²SCAN+rVV10 relaxation of a slab in our DFT code, 2 runs (15 atoms): 37 to 40 s each on 16 vCPUs (Intel Xeon).", "r²SCAN+rVV10 single point of a slab in our DFT code, 2 runs (15 atoms): 16 to 24 s each on 16 vCPUs (Intel Xeon)."]}